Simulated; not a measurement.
{"subject": "cubic SrTiO₃ with Ta on 6.25% of the Ti sites (1.0×10²¹ cm⁻³)", "series": ["Dopants on 6.25% of the Ti sites of cubic SrTiO₃ (1.0×10²¹ cm⁻³)", "Ta on Ti in cubic SrTiO₃"], "host": {"name": "cubic SrTiO₃", "space_group": "Pm-3m", "conventional_vectors_ang": {"a": [3.907, 0.0, 0.0], "b": [0.0, 3.907, 0.0], "c": [0.0, 0.0, 3.907]}, "about": "Its lattice was relaxed beforehand in our DFT code, with r²SCAN. It's kept cubic, as at room temperature, though its octahedra would turn at 0 K.", "conduction_edge_at": "Γ", "valence_edge_at": "R"}, "cell": {"about": "One neutral dopant in a periodic cell with the undoped lattice, so the dopants form an ordered array, all of them substitutional, with no pairs, clusters or compensating defects. It doesn't show whether so much can be dissolved, or how much of it would be active in a real sample. In particular, one neutral dopant can't form a negative DX centre by taking another's electron.", "formula": "Sr16Ti15O48Ta", "nearest_dopants_apart_ang": 11.1, "vectors_ang": [[0.0, 7.813, 7.813], [7.813, 0.0, 7.813], [7.813, 7.813, 0.0]]}, "structure": {"method": "r²SCAN in VASP 6.6.1 (our patched build), on a k-mesh of 3×3×3, through Γ, with our own optimiser. PBEsol first relaxed 6 starts with no symmetry in a cell of 80 atoms: the dopant on its site, with its neighbours moved out or in, with a bond broken in either of two ways, and shaken. r²SCAN then relaxed the lowest few there, each with the symmetry that it nearly had, and the best once more with no symmetry and a bond stretched. A form with less symmetry is taken only if it's lower by about 0.03 eV. In r²SCAN, a dopant whose valence differs from the replaced atom's began with a moment, and unless one is given lost it, or was lower without it. A hybrid's own relaxation, which wasn't run, might trap a carrier that this leaves free.", "site": "Ti site, beside 6 O", "point_group": "m-3m", "keeps_the_site's_symmetry": true, "dopant's_move_ang": 0.0, "bonds_ang": ["O 1.965", "O 1.965", "O 1.965", "O 1.965", "O 1.965", "O 1.965"], "the_replaced_atom's_bonds_ang": ["O 1.953", "O 1.953", "O 1.953", "O 1.953", "O 1.953", "O 1.953"], "atoms_near_the_dopant_ang": ["Ta 0.000 0.000 0.000", "O -1.965 0.000 0.000", "O 0.000 -1.965 0.000", "O 0.000 0.000 -1.965", "O 0.000 0.000 1.965", "O 0.000 1.965 0.000", "O 1.965 0.000 0.000", "Sr -1.985 -1.985 -1.985", "Sr 1.985 1.985 -1.985", "Sr 1.985 -1.985 1.985", "Sr 1.985 1.985 1.985", "Sr -1.985 -1.985 1.985", "Sr -1.985 1.985 -1.985", "Sr -1.985 1.985 1.985", "Sr 1.985 -1.985 -1.985", "Ti 0.000 0.000 3.946", "Ti 0.000 3.946 0.000", "Ti -3.946 0.000 0.000", "Ti 3.946 0.000 0.000", "Ti 0.000 -3.946 0.000", "Ti 0.000 0.000 -3.946"], "notes": ["Some starts went lower by distorting the host throughout the cell, and those forms weren't taken."]}, "lattice_strain": {"method": "r²SCAN in VASP 6.6.1 (our patched build): the doped cell's stress, less the undoped cell's and corrected for the plane waves' cutoff and the forces left on its atoms, over the host's stiffness. This is the strain that would free the cell, to first order, averaged over the dopant's orientations. It includes the free carriers' own effect. The bands below are at the undoped lattice, and the gap's further change is the undoped host's under this strain, in r²SCAN.", "known_error": "Against measured lattices, for 17 dopants in Si, Ge, diamond, GaAs, GaSb and two oxides, the median error in the strain over the dopants' density was 0.25 Å³, or 9%, with every sign right, which passed our check. In those oxides, Nb's in SrTiO₃ was 1% too large, and Sn's in In₂O₃ 37% too small. It has no layered host.", "mean_linear_strain_percent": 0.234, "linear_strain_over_the_dopants'_density_ang3": 2.23, "gap's_further_change_eV": -0.016}, "bands": {"method": "Each method is a self-consistent run in VASP 6.6.1 (our patched build) on the structure above, with a Gaussian smearing of 0.08 eV and no spin–orbit coupling. Our own script unfolds its orbitals by projecting them on the host's Bloch states. A doped cell's band edge is where most of the weight of the host's edge state has gone, so the dopant's own states may lie in the gap beyond it. Where the dopant splits degenerate states, an edge or valley is the mean of those that fold onto one k-point of the cell. Changes are from the same cell with no dopant, and an edge's own shift is against the mean potential at the cores of the host's atoms beyond the dopant's neighbours. A share on an atom is that of the weight within all the atoms' spheres. Carriers count as free where over half of their orbital (or 35%, if that gives a whole number of them) lies on the host's few states nearest the edge, or nearly all on its nearest dozen, and the edge itself holds some. Two filled orbitals that share one such state evenly count as one. The plane waves reach 430 eV, with the PAW files O_GW, Sr_sv, Ta_pv and Ti_sv. The undoped host's Fermi surface for that many carriers comes from fine k-meshes of its primitive cell, in the same method, at 0 K, and gives the rigid bands' values. The unfolded band's shift and slope at 4 pairs of k-points then give the values with the dopant, and those with the same carriers in a uniform background in its place. Those points lie away from the array's Bragg planes, on HSE06's surface for the nearest of 0.5, 1, 2 or 3 carriers in the cell. An ordered array also slows an orbital just by mixing in the host's states that it folds nearby, as a random alloy wouldn't. So the slope is divided by that which the same mixture of up to 14 of the nearest would have in the rigid bands. The Fermi level and the edges keep the array's repulsion between those states, except among nearly level ones, whose mean is taken. The optical mass is ne²/ε₀ωp², with ωp unscreened, so a measured plasma edge lies lower by about √ε∞. It has no enhancement by phonons. None of these functionals has the carriers' dynamical screening, which narrows a real doped crystal's gap, and only the hybrid has part of their exchange. The array folds host states near the conduction edge onto each other, and the dopant's self-consistent potential mixes them. The scattering potential is the root-mean-square matrix element between those that first become nearly level, about 0.09 eV from the edge and 0.80 Å⁻¹ apart, times the cell's volume. Where a second band is nearly level at the same wavevector, the mean includes the element with it too, which may be zero by symmetry. In the Born approximation the rate of scattering between them goes as its square. It isn't a mobility, and says nothing of scattering between other states. It's left out where the dopant mixes them strongly with further levels.", "known_error": "The masses missed our check against measured plasma energies: for 10 pairs of host and dopant, HSE06's median error was 32%, and the meta-GGAs' 19 to 34%. In HSE06, Mo in In₂O₃ got no mass, and counts as a miss. P in Ge was within 1%, Sn in In₂O₃ about 10% too light, C in GaAs 45% too heavy, and Nb in SrTiO₃ 65% too light. Two labs' masses for Al in ZnO themselves differ by a factor of 1.8. The rise of the absorption edge, or of the Fermi level over the valence edge, missed our check: for 10 donors in oxides and GaN, HSE06's was always above the measured one, by a median of 0.24 eV, or 82%, and the meta-GGAs' by 0.23 to 0.29 eV. It had the right order in 39 of the 41 pairs of one lab's samples that differ by over 0.05 eV. The gap's narrowing by carriers missed our check: for Si in β-Ga₂O₃ and Zn in GaAs, HSE06 gave only about 12% of that inferred from measurements, and the meta-GGAs about 5%. In our tests on F in ZnO and Al in Si, a cutoff of 620 eV with finer grids moved the meta-GGAs' change of gap, Fermi level and mass by at most 1%. For Al in 54 atoms of Si, a finer k-mesh moved HSE06's by 3%, 1% and under 1%. The array's shape matters. For 147 dopants in two shapes of cell, scaled to one concentration, r²SCAN's change of gap differed by a median of 0.012 eV (28% of it), and for one in ten by over 0.04 eV, or more than its own size. Between two shapes of cell, for 120 donors and acceptors in r²SCAN, the dopant's effect on the Fermi level differed by a median of 0.006 eV (2% of its depth), and for one in ten by over 0.04 eV (9%). Its effect on the mass differed by under 4% of the mass for nine in ten.", "HSE06, a screened hybrid": {"k_mesh": "2×2×2, through Γ", "spin": "It was run without spin.", "outcome": "Each dopant gives 1 free electron to the host's conduction band, or 1.0×10²¹ cm⁻³.", "undoped_gap_eV": 3.306, "gap_change_eV": 0.09, "conduction_edge": {"shift_eV": 0.012, "weight_kept_percent": 99, "on_the_dopant_percent": 3.7}, "valence_edge": {"shift_eV": -0.078, "weight_kept_percent": 99, "on_the_dopant_percent": 0.0, "split_between": [{"shift_eV": -0.183, "weight_percent": 10}, {"shift_eV": -0.066, "weight_percent": 89}]}, "free_electrons": {"with_the_dopant": {"fermi_level_above_the_conduction_edge_eV": 0.182, "fermi_level_above_the_valence_edge_eV": 3.578, "optical_mass_in_electron_masses": 0.665, "unscreened_plasma_energy_eV": 1.47}, "undoped_in_a_uniform_background": {"gap_change_eV": 0.056, "fermi_level_above_the_conduction_edge_eV": 0.178, "optical_mass_in_electron_masses": 0.678, "unscreened_plasma_energy_eV": 1.46}, "undoped_with_rigid_bands": {"fermi_level_above_the_conduction_edge_eV": 0.167, "optical_mass_in_electron_masses": 0.688, "unscreened_plasma_energy_eV": 1.45, "states_at_the_fermi_level_per_eV_cm3": 1.1e+22}}, "band_at_the_fermi_surface": {"slope_over_the_undoped_band's": 1.03, "at_each_pair_of_k_points": [1.04, 1.03, 1.03, 1.03], "with_only_the_seven_nearest_put_down_to_the_array": 1.03, "with_the_array's_own_slowing": 1.03, "weight_kept_percent": 99, "on_the_dopant_percent": 3.1, "mostly_in_its_shell": "d", "on_the_replaced_atom_when_undoped_percent": 6.1}, "scattering_potential_for_electrons_eV_ang3": 8.0}, "r²SCAN, a meta-GGA": {"k_mesh": "6×6×6, through Γ", "spin": "It was run without spin.", "outcome": "Each dopant gives 1 free electron to the host's conduction band, or 1.0×10²¹ cm⁻³.", "undoped_gap_eV": 2.279, "gap_change_eV": 0.127, "conduction_edge": {"shift_eV": 0.053, "weight_kept_percent": 99, "on_the_dopant_percent": 3.2}, "valence_edge": {"shift_eV": -0.074, "weight_kept_percent": 99, "on_the_dopant_percent": 0.0, "split_between": [{"shift_eV": -0.178, "weight_percent": 11}, {"shift_eV": -0.06, "weight_percent": 88}]}, "free_electrons": {"with_the_dopant": {"fermi_level_above_the_conduction_edge_eV": 0.156, "fermi_level_above_the_valence_edge_eV": 2.562, "optical_mass_in_electron_masses": 0.723, "unscreened_plasma_energy_eV": 1.41}, "undoped_in_a_uniform_background": {"gap_change_eV": 0.088, "fermi_level_above_the_conduction_edge_eV": 0.153, "optical_mass_in_electron_masses": 0.736, "unscreened_plasma_energy_eV": 1.4}, "undoped_with_rigid_bands": {"fermi_level_above_the_conduction_edge_eV": 0.151, "optical_mass_in_electron_masses": 0.732, "unscreened_plasma_energy_eV": 1.4, "states_at_the_fermi_level_per_eV_cm3": 1.3e+22}, "rigid_bands'_change_with_spin_orbit_coupling": {"fermi_level's_depth_eV": 0.01, "optical_mass_percent": 2}}, "band_at_the_fermi_surface": {"slope_over_the_undoped_band's": 1.01, "at_each_pair_of_k_points": [1.01, 1.01, 1.01, 1.01], "with_only_the_seven_nearest_put_down_to_the_array": 1.01, "with_the_array's_own_slowing": 1.01, "weight_kept_percent": 99, "on_the_dopant_percent": 2.7, "mostly_in_its_shell": "d", "on_the_replaced_atom_when_undoped_percent": 6.1}, "scattering_potential_for_electrons_eV_ang3": 4.0}, "TASK, a meta-GGA made for band gaps": {"k_mesh": "6×6×6, through Γ", "spin": "It was run without spin.", "outcome": "Each dopant gives 1 free electron to the host's conduction band, or 1.0×10²¹ cm⁻³.", "undoped_gap_eV": 2.707, "gap_change_eV": 0.147, "conduction_edge": {"shift_eV": 0.067, "weight_kept_percent": 99, "on_the_dopant_percent": 3.0}, "valence_edge": {"shift_eV": -0.081, "weight_kept_percent": 99, "on_the_dopant_percent": 0.0, "split_between": [{"shift_eV": -0.182, "weight_percent": 15}, {"shift_eV": -0.063, "weight_percent": 84}]}, "free_electrons": {"with_the_dopant": {"fermi_level_above_the_conduction_edge_eV": 0.142, "fermi_level_above_the_valence_edge_eV": 2.996, "optical_mass_in_electron_masses": 0.747, "unscreened_plasma_energy_eV": 1.39}, "undoped_in_a_uniform_background": {"gap_change_eV": 0.101, "fermi_level_above_the_conduction_edge_eV": 0.14, "optical_mass_in_electron_masses": 0.759, "unscreened_plasma_energy_eV": 1.38}, "undoped_with_rigid_bands": {"fermi_level_above_the_conduction_edge_eV": 0.137, "optical_mass_in_electron_masses": 0.757, "unscreened_plasma_energy_eV": 1.38, "states_at_the_fermi_level_per_eV_cm3": 1.5e+22}}, "band_at_the_fermi_surface": {"slope_over_the_undoped_band's": 1.01, "at_each_pair_of_k_points": [1.01, 1.01, 1.01, 1.01], "with_only_the_seven_nearest_put_down_to_the_array": 1.01, "with_the_array's_own_slowing": 1.01, "weight_kept_percent": 99, "on_the_dopant_percent": 2.6, "mostly_in_its_shell": "d", "on_the_replaced_atom_when_undoped_percent": 6.1}, "scattering_potential_for_electrons_eV_ang3": 2.0}, "LAK, a meta-GGA made for gaps and bonding": {"k_mesh": "6×6×6, through Γ", "spin": "It was run without spin.", "outcome": "Each dopant gives 1 free electron to the host's conduction band, or 1.0×10²¹ cm⁻³.", "undoped_gap_eV": 2.494, "gap_change_eV": 0.13, "conduction_edge": {"shift_eV": 0.055, "weight_kept_percent": 99, "on_the_dopant_percent": 3.1}, "valence_edge": {"shift_eV": -0.075, "weight_kept_percent": 99, "on_the_dopant_percent": 0.0, "split_between": [{"shift_eV": -0.181, "weight_percent": 12}, {"shift_eV": -0.061, "weight_percent": 88}]}, "free_electrons": {"with_the_dopant": {"fermi_level_above_the_conduction_edge_eV": 0.152, "fermi_level_above_the_valence_edge_eV": 2.776, "optical_mass_in_electron_masses": 0.755, "unscreened_plasma_energy_eV": 1.38}, "undoped_in_a_uniform_background": {"gap_change_eV": 0.09, "fermi_level_above_the_conduction_edge_eV": 0.149, "optical_mass_in_electron_masses": 0.768, "unscreened_plasma_energy_eV": 1.37}, "undoped_with_rigid_bands": {"fermi_level_above_the_conduction_edge_eV": 0.147, "optical_mass_in_electron_masses": 0.765, "unscreened_plasma_energy_eV": 1.37, "states_at_the_fermi_level_per_eV_cm3": 1.3e+22}}, "band_at_the_fermi_surface": {"slope_over_the_undoped_band's": 1.01, "at_each_pair_of_k_points": [1.01, 1.01, 1.01, 1.01], "with_only_the_seven_nearest_put_down_to_the_array": 1.01, "with_the_array's_own_slowing": 1.01, "weight_kept_percent": 99, "on_the_dopant_percent": 2.6, "mostly_in_its_shell": "d", "on_the_replaced_atom_when_undoped_percent": 6.1}, "scattering_potential_for_electrons_eV_ang3": 4.0}, "agreement": "The methods agree on the number of free carriers. At the undoped lattice the gap widens in HSE06, r²SCAN, TASK and LAK. Against the rigid bands', the optical mass changes by no more than 8% in HSE06, r²SCAN, TASK and LAK."}, "run_times": ["PBEsol relaxation of a doped cell in VASP, 6 runs (80 atoms): 466 to 1,571 s each on 16 vCPUs (AMD EPYC, Intel Xeon).", "r²SCAN relaxation of a doped cell in VASP, 3 runs (80 atoms): 917 to 9,262 s each on 32 vCPUs (AMD EPYC, Intel Xeon).", "r²SCAN bands of the doped cell in VASP (80 atoms): 1,393 s on 32 vCPUs (AMD EPYC).", "r²SCAN stress of the doped cell in VASP (80 atoms): 1,302 s on 32 vCPUs (AMD EPYC).", "r²SCAN stress of the undoped cell in VASP (80 atoms): 1,286 s on 32 vCPUs (AMD EPYC).", "r²SCAN bands of the undoped cell in VASP (80 atoms): 695 s on 32 vCPUs (AMD EPYC).", "r²SCAN bands of the undoped cell with carriers in a uniform background in VASP (80 atoms): 1,858 s on 32 vCPUs (AMD EPYC).", "TASK bands of the doped cell in VASP (80 atoms): 1,247 s on 32 vCPUs (AMD EPYC).", "TASK bands of the undoped cell in VASP (80 atoms): 1,466 s on 32 vCPUs (Intel Xeon).", "TASK bands of the undoped cell with carriers in a uniform background in VASP (80 atoms): 1,407 s on 32 vCPUs (Intel Xeon).", "LAK bands of the doped cell in VASP (80 atoms): 924 s on 32 vCPUs (Intel Xeon).", "LAK bands of the undoped cell in VASP (80 atoms): 1,266 s on 32 vCPUs (AMD EPYC).", "LAK bands of the undoped cell with carriers in a uniform background in VASP (80 atoms): 1,211 s on 32 vCPUs (AMD EPYC).", "HSE06 bands of the doped cell in VASP (80 atoms): 8,913 s on 32 vCPUs (AMD EPYC).", "HSE06 bands of the undoped cell in VASP (80 atoms): 11,108 s on 32 vCPUs (AMD EPYC).", "HSE06 bands of the undoped cell with carriers in a uniform background in VASP (80 atoms): 12,364 s on 32 vCPUs (AMD EPYC)."]}